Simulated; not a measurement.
{"formula": "K3AgPu2Se6", "space_group": "C2/m", "property": "magnetic ordering temperature, exchange couplings and magnons", "method": {"name": "r²SCAN linear response, with a classical Monte Carlo", "program": "The DFT code and UppASD 6.0.2", "known_error": "Our tests had too few crystals with such spins to give its error."}, "notes": ["These values belong to the calculated collinear order, which may well not be the real one, and another order would have others.", "The spins are turned slightly, with all the electrons free to relax, and the energy is mapped on E = −Σ J e·e over pairs of unit vectors, so a positive J favours parallel spins.", "The response is on a k-mesh of 48 points, with 252 empty bands and a smearing of 0.05 eV.", "The Curie–Weiss temperature is much rougher than an ordering temperature, and can have the wrong sign where couplings compete.", "With the same couplings, quantum spins S would have mean-field and Curie–Weiss temperatures (S + 1)/S times as large as these classical ones.", "An element's sites are numbered as they come in the structure.", "The remaining notes are on the crystal's structure and ground state.", "A partly filled 5f shell has several states in r²SCAN, and a calculation can end in one that is up to 0.1 eV per atom above the lowest, with another gap and another ranking of the magnetic orders.", "r²SCAN puts the filled 5f levels of plutonium too high and the empty ones too low, so the real gap may be much wider than r²SCAN's.", "r²SCAN+rVV10 can choose the wrong magnetic order, or give one to a crystal that really has none."], "caution": "Some of these results are doubtful; see the notes after them.", "structure": {"cell": {"a": 7.291, "b": 12.447, "c": 7.868, "beta": 107.22}, "sites": [["K", "2a", 0, 0, 0], ["K", "4g", 0, 0.3412, 0], ["Ag", "2d", 0, 0.5, 0.5], ["Pu", "4h", 0, 0.1679, 0.5], ["Se", "4i", 0.2241, 0, 0.7024], ["Se", "8j", 0.2436, 0.3265, 0.7095]], "relaxed_in": "r²SCAN+rVV10", "starting_structure": "a calculated one from the Alexandria database"}, "values": {"neel_temperature_K": null}, "ground_state": {"method": "r²SCAN+rVV10", "program": "dft", "energy_above_hull_meV_per_atom": 50, "magnetic_order": "antiferromagnetic"}, "notes_on_the_results": {"notes": ["Because of the f moments of Pu, none of the figures below is given as a value.", "In this calculation it is an insulator, with a gap of 0.46 eV. That is judged on a k-mesh, between whose points so narrow a gap may close. Its spins are Pu 3.94 μB, with what they induce around them. The moment on Se1 (0.11 μB) counts as induced, and not as a spin. Spin–orbit coupling is left out, and the functional describes the f moments of Pu badly, so what follows may be far from the truth.", "The chief couplings in meV, each with the first atom's number of such neighbours and how their spins lie: Pu–Pu +19.9 (1 at 4.18 Å, parallel), +12.7 (2 at 4.18 Å, opposed), +0.36 (4 at 7.21 Å, opposed), +0.29 (1 at 8.27 Å, parallel), −0.09 (2 at 9.82 Å, opposed).", "All of one atom's couplings add up to: Pu −6.21 meV. In such a sum each counts as positive where it favours this order. The model fades them out between 7 and 14 Å, and each sum is of the faded ones, though the chief couplings are given whole. In the model, parallel spins lie 27 meV per spin below this order, with the structure held.", "Cooled in UppASD, the model ends in another collinear order, 27 meV per spin below this order. In that state the Pu–Pu pairs at 4.18 Å that are opposed in this order have a mean cosine of +1.00, and the Pu–Pu pairs at 7.21 Å that are opposed in this order have a mean cosine of +1.00.", "In a classical Monte Carlo (UppASD) the cooled state orders at 71 K, against 182 K in mean field. That state isn't the collinear order that was calculated. Couplings from small turns may not hold so far from the calculated order, so they suggest only that turning some spins would lower it. In one direction its order has next to no stiffness, since its layers or chains are hardly coupled or since couplings cancel, and a lone layer or chain of such spins never quite orders. So the Monte Carlo's figure is only an estimate: the temperature at which the order spreads across the finite sample that was simulated, or across one of its layers. Whether and where the real crystal orders would depend on its anisotropy and on quantum fluctuations, which are left out. The Curie–Weiss temperature is +182 K for these classical spins.", "The remaining notes are on the crystal's structure and ground state.", "The ground state's moments on plutonium are the spins alone, without the orbital moments that spin–orbit coupling brings. The real moments on plutonium, and their order, may be quite different, or they may vanish.", "The ground state's band edges weren't searched for again with spin–orbit coupling, so its gap with that may be too wide."]}, "run_times": {"this_property": ["r²SCAN single point (24 atoms, 24 k-points, spin-polarised, light settings): 46 s on 16 vCPUs (Intel Xeon).", "r²SCAN single point with exchange couplings (24 atoms, 48 k-points, spin-polarised): 26 min on 32 vCPUs (Intel Xeon).", "UppASD, classical Heisenberg Monte Carlo temperature scan with the model's ground state (4 spins and 120 couplings per cell, supercells of some thousands of spins): 66 s on 16 vCPUs (AMD EPYC).", "Together these used 14 vCPU-hours."]}}